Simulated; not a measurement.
{"formula": "Nd2Ir2O7", "space_group": "Fd-3m", "property": "electric field gradients and quadrupole couplings", "method": {"name": "r²SCAN", "program": "our DFT code", "known_error": "In our tests on 74 crystals, none a known magnet or with a U, 83 quadrupole couplings lay typically 10% from the measured ones, but small ones can be far off, and in four salts with nearly degenerate d orbitals Fe's Mössbauer splittings were mostly 1.6 to 3 times too large."}, "notes": ["The gradients are for atoms at rest. Vzz is the tensor's principal value of largest size. A coupling is the size of eQVzz/h, for the isotope's tabulated quadrupole moment Q (Stone, IAEA, INDC(NDS)-0833, 2021). A site's number counts its element's sites in the structure's order. The gradients are calculated with harder PAW data than usual, which can change the gradients at elements other than Ir by about a tenth.", "Spin–orbit coupling is left out, which can move the gradients at and beside Ir. In our tests it moved some heavy elements' by next to nothing, and Bi's in Bi₂Se₃ by over half.", "The gradient at Ir is less sure than the known error says. In our repeats of gradients over 0.3 × 10²¹ V/m² that passed our other checks, our DFT code's and VASP's sizes differed by over a quarter at 17 of 48 sites of Ni and 12 of 44 of Ir, against 4% of all others.", "The gradients are those of the magnetic state, whose order, uneven filling of the orbitals or slight distortion can give a site a gradient or an asymmetry that the structure's symmetry forbids. Where it makes a site's atoms differ, the largest is given. An NQR line leaves out the hyperfine field of that order, which would split it.", "In our tests on five metals of lanthanides with 4f in the core, each relaxed in both codes, our DFT code's and VASP's gradients at atoms other than the lanthanide and Pt differed by up to a quarter, and small ones and their asymmetries by more.", "Any hyperfine field from the 4f moments of Nd is left out.", "The remaining notes are on the crystal's structure and ground state.", "Nd is calculated as trivalent, with its 4f electrons held in the core, so their moment and levels are left out. Its PAW file is pslibrary's, regenerated with an added f projector that was set by agreement with VASP.", "Without a U, r²SCAN can turn an insulating oxide or halide with moments into a metal.", "r²SCAN can give a metal moments that are too large, or that the real one lacks, and can choose the wrong order."], "caution": "The crystal's structure or ground state is in some doubt; see the notes after the results.", "structure": {"origin_choice": 2, "cell": {"a": 10.395}, "sites": [["Nd", "16c", 0, 0, 0], ["Ir", "16d", 0.5, 0.5, 0.5], ["O", "8a", 0.125, 0.125, 0.125], ["O", "48f", 0.4186, 0.125, 0.125]], "relaxed_in": "r²SCAN", "starting_structure": "a calculated one from the Materials Project"}, "values": {"sites": {"Nd": {"Vzz_1e21_V_per_m2": null}, "O1": {"Vzz_1e21_V_per_m2": 0.0}, "O2": {"Vzz_1e21_V_per_m2": 8.36, "asymmetry": 0.52, "isotope": "17O", "quadrupole_coupling_size_MHz": 5.17, "highest_NQR_line_MHz": 1.48}}}, "ground_state": {"method": "r²SCAN", "program": "our DFT code", "energy_above_hull_meV_per_atom": 1, "magnetic_order_without_4f_moments": "ferromagnetic", "kind_of_order_is_decided_in_this_method": false}, "notes_on_the_results": {"notes": ["In 10²¹ V/m², Vzz comes out as −23.5 (asymmetry 0.00) at Nd. That isn't given as a value, since the 4f electrons are frozen as a round shell, which leaves out their own gradient.", "Among the atoms of Ir, Vzz lies along 4 different directions.", "By Löwdin's projections, Ir's d orbitals hold 7.02 electrons, and dxy + dx²−y² − (dxz + dyz)/2 − dz² is −0.37, with z along the axis of Vzz. These counts move charge from anions to cations, so they compare only between sites with like neighbours, and to about 0.03 electron. A positive imbalance makes Vzz more positive, but uneven p orbitals, which aren't counted, often outweigh it.", "At O2, a coarser mesh of k-points may change the gradient by up to a quarter, or by 0.04 × 10²¹ V/m² where it is small.", "The remaining notes are on the crystal's structure and ground state.", "The magnetic order is undecided, since the lowest states are too close to rank with confidence.", "The Ir ions lie on a symmetry axis and, by a rough count from the net moment, may have their d level partly filled, and no run started from a Jahn–Teller distortion that alternates from ion to ion. So r²SCAN could have missed a gap that needs such a distortion, or an order of the orbitals or charges.", "The ground state leaves out spin–orbit coupling, which is strong on Ir, and can change or remove the moments, and with them the order and any gap.", "A further run with spin–orbit coupling ended with markedly other moments than the ground state's, which may or may not be the coupling's doing."]}, "run_times": {"this_property": ["Our DFT code, r²SCAN single point with electric field gradients, 2 runs (22 atoms, spin-polarised, 800 eV cutoff): 3.7 min (7×7×7 k-mesh) and 6.0 min (9×9×9 k-mesh) on 16 vCPUs (AMD EPYC).", "Our DFT code, r²SCAN single point, 2 runs (22 atoms, 432 k-points, spin-polarised): 27 to 30 s each on 16 vCPUs (AMD EPYC).", "Together these used 2.9 vCPU-hours."]}}